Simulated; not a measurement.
{"formula": "RbLiZnS2", "space_group": "I-4m2", "property": "refractive index and optical absorption", "method": {"name": "r²SCAN by independent particles, moved to HSE06's gap, without excitons, local fields, phonons or spin–orbit coupling", "program": "dft", "known_error": "In our tests on 54 crystals with direct gaps over 1.2 eV, it missed the refractive index measured below the gap by 3% on average, while Abbe numbers were about a quarter too high, and absorption near the edge was often only half the measured."}, "notes": ["The onsets share the error of HSE06's gap. In our tests on 150 semiconductors to which it gave 1 to 4 eV, HSE06 missed the measured gap by 0.3 eV on average, and was up to about 1 eV too narrow in ionic ones.", "The remaining notes are on the crystal's structure and ground state.", "The gap in r²SCAN is typically 20 to 30% too narrow, by our tests."], "values": {"refractive_index_at_long_wavelengths": 2.05, "electronic_permittivity": 4.2, "refractive_index_at_589_nm": 2.12, "refractive_index_at_589_nm_by_polarisation": {"across c": 2.14, "along c": 2.08}, "birefringence_at_long_wavelengths": 0.051, "birefringence_at_589_nm": 0.06, "abbe_number": 20, "onset_of_direct_absorption_at_1_per_μm_eV": 3.73, "onset_above_band_gap_eV": 0.03, "onset_of_direct_absorption_at_10_per_μm_eV": 4.45, "direct_absorption_at_589_nm_per_μm": 0, "efficiency_of_an_ideal_solar_cell_0.5_μm_thick_by_direct_absorption_percent": 0.5}, "structure": {"cell": {"a": 3.985, "c": 13.603}, "sites": [["Rb", "2a", 0, 0, 0], ["Li", "2c", 0, 0.5, 0.25], ["Zn", "2d", 0, 0.5, 0.75], ["S", "4e", 0, 0, 0.3472]], "relaxed_in": "r²SCAN", "starting_structure": "a calculated one from the Materials Project"}, "ground_state": {"method": "r²SCAN", "program": "dft", "energy_above_hull_meV_per_atom": 0, "magnetic_order": "none"}, "notes_on_the_results": {"notes": ["Every transition is moved up by 0.57 eV, which makes the least direct gap 3.70 eV, as in HSE06. That is also its band gap.", "The transition across r²SCAN's least direct gap, at Γ, is allowed: its Kane energy 2|p|²/m is 7.23 eV, as a mean over polarisations. That is summed over the 3 transitions within about 0.03 eV of the lowest.", "The polarisations' onsets lie close together: their spread, from where one reaches 1 per μm to where all do, is 0.02 eV.", "Up to 11 eV, the mean ε₂, smoothed by 0.1 eV, has peaks of 7.4 at 7.2 eV and 7.2 at 8.2 eV."]}, "run_times": {"this_property": ["HSE06 single point with band energies (5 atoms, 75 k-points, bands at 3 k-points): 6 s on 16 vCPUs (Intel Xeon).", "r²SCAN single point with independent-particle optics (5 atoms, 147 k-points, 40 bands, k·p interpolation between the k-points): 14 s on 4 vCPUs (Intel Xeon).", "r²SCAN single point with independent-particle optics (5 atoms, 147 k-points, 1 k-point for the optics, 11 empty bands): 5 s on 4 vCPUs (Intel Xeon).", "Together these used 2.9 vCPU-minutes."]}}